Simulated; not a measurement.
{"formula": "C2H4N4O3S", "space_group": "P2_1/c", "property": "Bader charges", "method": {"name": "r²SCAN+rVV10, with Bader's analysis of the density", "program": "our DFT code", "known_error": "In our tests on over 100 crystals, our DFT code's and VASP's mean charges of an element differed by 0.01 e in the median, and by about 0.3 e at most, in perchlorates, where our DFT code's match a calculation with all the electrons."}, "notes": ["Sites are numbered by element in the order of the structure's list, and are given only where an element's atoms differ by 0.05 e or more.", "A Bader charge is not an oxidation state: in a salt it's usually smaller, and in an alloy it also counts how the atoms share the space.", "Our own script averages the atoms' charges, and gives any maximum of the density on a bond between two like atoms of a non-metal or metalloid to those atoms.", "The remaining notes are on the crystal's structure and ground state.", "In a crystal of molecules, the gap in r²SCAN+rVV10 was typically 35 to 45% narrower than by G₀W₀ in our tests."], "structure": {"cell": {"a": 6.519, "b": 8.329, "c": 10.781, "beta": 101.46}, "sites": [["C", "4e", 0.0468, 0.204, 0.2842], ["C", "4e", 0.2556, 0.1559, 0.491], ["H", "4e", 0.0508, 0.6955, 0.3093], ["H", "4e", 0.2804, 0.0932, 0.0145], ["H", "4e", 0.3746, -0.0127, 0.6233], ["H", "4e", 0.4378, 0.1853, 0.6678], ["O", "4e", 0.2469, 0.7148, 0.5018], ["O", "4e", 0.3887, 0.5318, 0.6356], ["O", "4e", 0.4194, 0.7168, 0.1875], ["N", "4e", 0.1061, 0.1619, 0.8396], ["N", "4e", 0.2239, 0.19, 0.9564], ["N", "4e", 0.3501, 0.6761, 0.6071], ["N", "4e", 0.3665, 0.1066, 0.5994], ["S", "4e", 0.1296, 0.0331, 0.3703]], "relaxed_in": "r²SCAN+rVV10", "starting_structure": "a measured one from the Crystallography Open Database"}, "values": {"mean_charges_e": {"C": 0.78, "H": 0.45, "O": -0.58, "N": -0.52, "S": 0.44}, "charges_of_unlike_sites_e": {"C1": 0.49, "C2": 1.06, "H1": 0.19, "H2": 0.56, "H3": 0.53, "H4": 0.53, "N1": -0.74, "N2": -0.87, "N3": 0.88, "N4": -1.34}, "mean_basin_volumes_Å3": {"C": 8.0, "H": 3.0, "O": 15.5, "N": 11.8, "S": 21.0}}, "ground_state": {"method": "r²SCAN+rVV10", "program": "our DFT code", "energy_above_hull_meV_per_atom": 451, "magnetic_order": "none"}, "run_times": {"this_property": ["Our DFT code, r²SCAN+rVV10 single point with Bader charges (56 atoms, 72 k-points): 48 s on 16 vCPUs (Intel Xeon)."]}}